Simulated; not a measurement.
{"formula": "CaZrMn4Si4", "space_group": "P4/mmm", "property": "orbital make-up of the electronic states", "method": {"name": "r²SCAN, with Löwdin's projections of the states", "program": "our DFT code", "known_error": "In our tests on 61 crystals, our DFT code and VASP agreed within 0.05 eV on a centre and 1 point on a share nine times in ten, but another choice of orbitals often changes a share by 10 to 60% of itself, and typically moves a centre by 0.1 eV, or by 0.3 for an early metal's d and 0.7 for a metal's p."}, "notes": ["Our DFT code projects the states on free atoms' orbitals, made orthogonal by Löwdin's method, and our own script averages over energy, so counts and shares are approximate.", "A shell's centre is the mean energy of the middle 80% of its filled states, over all its element's atoms, and its marks are the means around their 10% and 90% points. Its count includes its share of the bonds, so a formally empty shell has one too.", "Energies are from the Fermi level, and states are counted down to −12 eV, or −17 for Zr 4d and Si 3p. A shell may have gaps between its marks, so its centre is a mean and needn't be a level. Weight in a distant band can pull a mark far out, and the centre too.", "Densities of states are of both spins, and are converged to about 5%, except beside narrow peaks and in dips. Those at the Fermi level are averaged over about 0.1 eV, so beside a steep edge they take in its tail.", "The rest of the states lies in shells that aren't named, such as most elements' outer s, or in no orbital, as between the atoms. Most metals' empty p shells aren't projected on, so their neighbours' counts and shares take in part of that weight.", "The empty d shell of Ca is projected on for the shares, and not for the counts.", "The d shell of Ca is wide enough to take in part of the neighbours' states, so its weight at the Fermi level can be too high.", "The remaining notes are on the crystal's structure and ground state.", "r²SCAN can give a metal moments that are too large, or that the real one lacks, and can choose the wrong order."], "structure": {"cell": {"a": 3.817, "c": 10.493}, "sites": [["Ca", "1a", 0, 0, 0], ["Zr", "1d", 0.5, 0.5, 0.5], ["Mn", "4i", 0, 0.5, 0.2565], ["Si", "2g", 0, 0, 0.3884], ["Si", "2h", 0.5, 0.5, 0.1212]], "relaxed_in": "r²SCAN", "starting_structure": "a calculated one, made by putting other elements into a structure from the Materials Project or the Crystallography Open Database and relaxing it with the learned potential PET-OMat"}, "values": {"filled_shells": {"Zr 4d": {"electrons_per_atom": 3.1, "centre_eV": -2.33, "lower_mark_eV": -6.5, "upper_mark_eV": -0.5}, "Mn 3d": {"electrons_per_atom": 5.9, "centre_eV": -2.17, "lower_mark_eV": -4.2, "upper_mark_eV": -0.7}, "Si 3p": {"electrons_per_atom": 3.2, "centre_eV": -3.38, "lower_mark_eV": -6.1, "upper_mark_eV": -1.3}}, "states_at_the_fermi_level_per_eV_per_atom": 0.36, "mean_states_per_eV_per_atom_in_ranges_from_the_fermi_level": {"−1.5 to 0 eV": 0.75, "−0.3 to 0 eV": 0.41, "0 to 0.3 eV": 0.31, "0 to 1.5 eV": 0.54}, "shares_at_the_fermi_level_percent": {"Mn 3d": 62, "Zr 4d": 12, "Si 3p": 11, "Ca 3d": 5, "the rest": 10}, "states_at_the_fermi_level_per_eV_per_atom_of_its_element": {"Ca 3d": 0.16, "Zr 4d": 0.43, "Mn 3d": 0.56, "Si 3p": 0.1}}, "ground_state": {"method": "r²SCAN", "program": "our DFT code", "energy_above_hull_meV_per_atom": 44, "magnetic_order": "antiferromagnetic"}, "notes_on_the_results": {"notes": ["Within 1.5 eV of the Fermi level the density of states, per eV and atom and averaged over about 0.1 eV, is highest (1.16) at −1.40 eV. Within 1.5 eV of the Fermi level it is lowest (0.27) at +0.30 eV."]}, "run_times": {"this_property": ["Our DFT code, r²SCAN single point with density of states, 2 runs (10 atoms, 324 k-points, 2,023-point k-mesh for the density of states, spin-polarised): 47 to 52 s each on 16 vCPUs (AMD EPYC).", "Of these, the runs added for the analysis of the shells (methods run: r²SCAN) used 14 vCPU-minutes.", "Of these, the runs added for the analysis of the Fermi level (methods run: r²SCAN) used 13 vCPU-minutes.", "A calculation may also rest on runs that weren't added for it."]}}